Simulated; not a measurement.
{"formula": "Mg2Pb", "space_group": "Fm-3m", "property": "relaxed structure and ground state", "method": {"name": "BEEF-vdW", "program": "VASP 6.6.1", "in_general": "The crystal is relaxed with density functional theory in VASP, a plane-wave PAW code, using BEEF-vdW, a nonlocal van der Waals functional that was trained on molecules, solids and surfaces, with spin. DFT starts from a learned potential's guess (PET-MAD or PET-OMat) where that lies near the starting structure, and from the starting structure too where the guess goes far. A few collinear magnetic orders are tried wherever a moment survives, and the relaxation keeps the starting symmetry unless such an order lowers it. All this is at 0 K, for perfectly ordered crystals, without zero-point energy, spin–orbit coupling or a Hubbard U. VASP gives the energies, forces and stresses, and our own optimiser moves the atoms and the cell, with the stress corrected for the finite cutoff."}, "structure": {"cell": {"a": 6.992}, "sites": [["Mg", "8c", 0.25, 0.25, 0.25], ["Pb", "4a", 0, 0, 0]], "relaxed_in": "BEEF-vdW", "starting_structure": "a measured one from the Crystallography Open Database", "before_relaxation": {"space_group": "Fm-3m", "cell": {"a": 6.815}, "sites": [["Mg", "8c", 0.25, 0.25, 0.25], ["Pb", "4a", 0, 0, 0]]}}, "values": {"volume_Å3_per_atom": 28.49, "density_g_per_cm3": 4.97, "formation_energy_eV_per_atom": 0.003, "band_gap_eV": 0.0, "magnetic_order": "none"}, "measured": ["Measured at an unlisted temperature: a = 6.815 Å (Fässler and Kronseder, Zeitschrift für Kristallographie - New Crystal Structures 214, 438, 1999; COD 8101623). The relaxed volume is 8.0% larger."], "notes_on_the_results": {"notes": ["Relaxed Mg₂Pb: space group Fm-3m, 3 atoms in the primitive cell, 28.49 Å³ per atom, 4.97 g/cm³", "Neighbours: Mg has 4 Pb at 3.03 Å and 6 Mg at 3.50 Å. Pb has 8 Mg at 3.03 Å [cube].", "Formation energy: 0.003 eV per atom, from hcp Mg (space group P6_3/mmc) and fcc Pb (space group Fm-3m).", "Magnetism: no moments survive from a start with parallel spins.", "Band gap (BEEF-vdW): none, as the valence and conduction bands overlap, by at least 0.31 eV. The density of states at the Fermi level, averaged over about 0.1 eV, is 0.12 per eV per atom."]}, "run_times": {"this_calculation": ["VASP, BEEF-vdW single point (3 atoms, 4×4×4 k-mesh, spin-polarised, light settings): 26 s on 16 vCPUs (AMD EPYC).", "The learned potential PET-OMat, finite-difference Hessian to precondition DFT's relaxation, 2 runs (3 atoms): 8 s each on 4 vCPUs (AMD EPYC).", "VASP, BEEF-vdW relaxation, 2 runs (3 atoms): 33 s (6×6×6 k-mesh, 2 steps) and 1.9 min (11×11×11 k-mesh, 3 steps) on 16 vCPUs (AMD EPYC).", "VASP, BEEF-vdW single point with band energies (3 atoms, 8×8×8 k-mesh, bands at 259 k-points): 65 s on 16 vCPUs (AMD EPYC).", "Together these used 64 vCPU-minutes."]}}